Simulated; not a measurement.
{"material": "amorphous Ga₀.₇Ti₀.₃O₁N₀.₄₃ on monolayer MoS₂", "family": "amorphous insulators on monolayer channels", "design": {"channel": "MoS2", "host": "Ga", "guest": "Ti", "share": 0.3, "nitrogen": 0.3}, "what": "one cell of amorphous Ga₀.₇Ti₀.₃O₁N₀.₄₃", "formula": "Ga35Ti15N21O51", "method": "Quenched from the melt with the learned potential PET-MAD, which also gave the vibrations, and relaxed with its cell in r²SCAN (our DFT code). The gap with vibrations is from one snapshot, so its difference from the gap at rest is noisy. A gap is at Γ. It passes over one filled level for every 20 anions, and up to as many empty ones that are spread over fewer than ten atoms. The optical permittivity is from r²SCAN in VASP.", "check_against_measurements": {"summary": "This method failed its check, against 20 barriers for holes by photoemission on MoS₂ and WS₂ of one or more layers. A change of insulator was 1.31 eV off (root mean square), where 0.5 was allowed and predicting no change gives 1.28. The values were 1.0 eV off, and the worst, one each of TiO₂ and ZnO, 2.5 eV. Three changes of channel on silica were 0.95 eV off, against 0.57. Six conduction edges by internal photoemission were from 0.4 eV too low to 1.4 eV too high. These figures are from before hydrogen was tethered to the anions in the melt. The channel's gap, which the barrier for electrons subtracts, is unchecked, as are the density, the permittivity and the bonds.", "properties": {}}, "caveats": ["By our own rule, a cell is partly crystallised if its cations' strongest Bragg peak is over half a perfect crystal's. Glassy ones have 0.15 to 0.4 of it, and some lie between.", "The hybrid's gaps of these glasses can miss those of real films by about 2 eV either way. Silica's is 9.9 eV against a measured 8.9 (Afanas'ev and Stesmans, 2000)."], "quench_ps": 15.3, "partly_crystallised": false, "density_g_cm3": 4.474, "optical_permittivity_zz": 4.311, "gap_ev": {"r2scan": 3.113, "hse06": 3.976, "dielectric_dependent_pbe0": 4.564, "dielectric_dependent_pbe0_with_vibrations": 4.528}, "cations": {"Ga": {"anions_around": 4.114, "median_bond_angstrom": 1.907}, "Ti": {"anions_around": 5.0, "median_bond_angstrom": 1.931}}, "largest_force_left_ev_angstrom": 0.021, "structure_from_learned_potential": {"lattice_angstrom": [[11.668, 0.0, 0.0], [0.0, 11.668, 0.0], [0.0, 0.0, 11.668]], "sites_fractional": [["Ga", 0.0008, 0.2933, 0.3012], ["Ga", 0.1675, 0.4329, 0.0892], ["O", 0.9911, 0.1967, 0.6777], ["Ga", 0.9618, 0.0399, 0.3903], ["N", 0.1991, 0.6845, 0.4189], ["N", 0.2696, 0.9526, 0.3954], ["N", 0.6753, 0.7534, 0.3916], ["Ga", 0.0678, 0.5076, 0.8156], ["Ti", 0.9454, 0.1823, 0.8362], ["N", 0.1724, 0.836, 0.6218], ["Ga", 0.4355, 0.9256, 0.1793], ["N", 0.045, 0.334, 0.1389], ["Ga", 0.0596, 0.7341, 0.3455], ["N", 0.3124, 0.4573, 0.4595], ["N", 0.2041, 0.1116, 0.0899], ["N", 0.2125, 0.8983, 0.876], ["Ga", 0.1447, 0.9224, 0.4937], ["Ti", 0.2468, 0.4358, 0.6409], ["N", 0.7421, 0.6746, 0.8989], ["Ti", 0.2301, 0.0787, 0.2697], ["O", 0.9149, 0.195, 0.4401], ["O", 0.7759, 0.2076, 0.7284], ["O", 0.4331, 0.7489, 0.4833], ["O", 0.4483, 0.1903, 0.4455], ["Ti", 0.6996, 0.0431, 0.857], ["Ti", 0.3769, 0.8619, 0.92], ["O", 0.3502, 0.1729, 0.8638], ["O", 0.6227, 0.0014, 0.7287], ["Ga", 0.8847, 0.0051, 0.0239], ["O", 0.519, 0.7878, 0.919], ["O", 0.8273, 0.8857, 0.1067], ["Ga", 0.1341, 0.1693, 0.6091], ["Ga", 0.7489, 0.6127, 0.0496], ["O", 0.7993, 0.0146, 0.3703], ["O", 0.469, 0.5776, 0.3168], ["Ga", 0.593, 0.2724, 0.0206], ["O", 0.6715, 0.1921, 0.9123], ["N", 0.3705, 0.7855, 0.2223], ["Ga", 0.8595, 0.2413, 0.5873], ["Ga", 0.2539, 0.6999, 0.1491], ["O", 0.6887, 0.4268, 0.7257], ["O", 0.0665, 0.4945, 0.9752], ["O", 0.8581, 0.0288, 0.8634], ["Ga", 0.5942, 0.6639, 0.273], ["O", 0.0289, 0.9462, 0.0588], ["Ga", 0.6716, 0.8508, 0.0919], ["O", 0.3621, 0.4022, 0.7601], ["Ga", 0.1632, 0.7413, 0.8983], ["O", 0.8839, 0.4003, 0.5684], ["O", 0.929, 0.3258, 0.8836], ["N", 0.305, 0.7178, 0.9926], ["N", 0.552, 0.9852, 0.4934], ["Ti", 0.531, 0.8988, 0.6512], ["Ga", 0.6073, 0.6963, 0.8193], ["O", 0.0787, 0.1267, 0.8847], ["Ga", 0.1973, 0.5195, 0.3596], ["O", 0.6128, 0.3296, 0.1632], ["O", 0.0247, 0.8864, 0.3874], ["O", 0.5527, 0.5482, 0.5411], ["Ga", 0.3541, 0.2179, 0.712], ["Ga", 0.3978, 0.4812, 0.2113], ["Ga", 0.3263, 0.3001, 0.4352], ["O", 0.9225, 0.5579, 0.7632], ["Ga", 0.2456, 0.9334, 0.723], ["N", 0.2575, 0.2769, 0.5887], ["Ga", 0.6634, 0.9209, 0.3702], ["Ga", 0.3224, 0.7904, 0.375], ["O", 0.1521, 0.6413, 0.7751], ["O", 0.4662, 0.1959, 0.0779], ["O", 0.1066, 0.5408, 0.5816], ["O", 0.2543, 0.081, 0.6748], ["N", 0.9552, 0.6225, 0.3892], ["O", 0.7793, 0.6164, 0.5582], ["O", 0.9058, 0.1565, 0.0459], ["N", 0.3974, 0.0679, 0.2518], ["O", 0.2325, 0.2058, 0.3447], ["N", 0.7957, 0.4562, 0.0694], ["O", 0.3239, 0.5981, 0.6291], ["O", 0.5453, 0.3562, 0.8953], ["O", 0.1361, 0.3929, 0.7407], ["Ti", 0.4223, 0.4512, 0.8971], ["Ga", 0.412, 0.0296, 0.4161], ["N", 0.0068, 0.7387, 0.943], ["Ti", 0.1915, 0.6776, 0.6075], ["Ti", 0.645, 0.2891, 0.7666], ["Ti", 0.9697, 0.7811, 0.0925], ["O", 0.6276, 0.1517, 0.2966], ["O", 0.0991, 0.7471, 0.187], ["Ti", 0.7409, 0.4115, 0.2081], ["Ti", 0.4194, 0.5852, 0.4866], ["O", 0.7124, 0.5412, 0.2987], ["O", 0.5196, 0.22, 0.6786], ["O", 0.4497, 0.5078, 0.0632], ["O", 0.4065, 0.9634, 0.0273], ["O", 0.4105, 0.3366, 0.2739], ["O", 0.4931, 0.5828, 0.8614], ["O", 0.0748, 0.0625, 0.5084], ["O", 0.4042, 0.8982, 0.7482], ["O", 0.8681, 0.6759, 0.1365], ["Ga", 0.6332, 0.6858, 0.5429], ["Ga", 0.8085, 0.5038, 0.6638], ["O", 0.0357, 0.1246, 0.2677], ["N", 0.6052, 0.7657, 0.6763], ["Ti", 0.4953, 0.2055, 0.2457], ["N", 0.6138, 0.694, 0.1126], ["Ga", 0.8027, 0.647, 0.3909], ["O", 0.2877, 0.3577, 0.0024], ["Ga", 0.5738, 0.1475, 0.5421], ["Ga", 0.4717, 0.663, 0.02], ["Ga", 0.1453, 0.0069, 0.9698], ["Ga", 0.89, 0.6818, 0.8573], ["N", 0.2406, 0.5343, 0.197], ["N", 0.0753, 0.4052, 0.388], ["O", 0.7086, 0.2195, 0.5119], ["O", 0.8339, 0.302, 0.2751], ["O", 0.5961, 0.9177, 0.2191], ["Ga", 0.766, 0.1787, 0.3659], ["Ti", 0.3219, 0.2016, 0.0078], ["O", 0.662, 0.9613, 0.9757], ["Ga", 0.0499, 0.1741, 0.1078], ["Ga", 0.9391, 0.3969, 0.0253], ["Ti", 0.9917, 0.4935, 0.4828]]}, "structure_after_r2scan": {"lattice_angstrom": [[11.502, -0.302, -0.005], [-0.302, 11.976, 0.095], [-0.005, 0.095, 11.51]], "sites_fractional": [["Ga", 0.9882, 0.329, 0.3153], ["Ga", 0.1719, 0.4335, 0.0986], ["O", 0.9945, 0.202, 0.6723], ["Ga", 0.9649, 0.0355, 0.3866], ["N", 0.1986, 0.6852, 0.4231], ["N", 0.2657, 0.9544, 0.4041], ["N", 0.6713, 0.7564, 0.3765], ["Ga", 0.0744, 0.5078, 0.8206], ["Ti", 0.9534, 0.1827, 0.8343], ["N", 0.1648, 0.8305, 0.6263], ["Ga", 0.4433, 0.9358, 0.1827], ["N", 0.0442, 0.3311, 0.1529], ["Ga", 0.059, 0.7385, 0.3507], ["N", 0.3117, 0.4535, 0.4659], ["N", 0.204, 0.1161, 0.0868], ["N", 0.2208, 0.8981, 0.8809], ["Ga", 0.1348, 0.9222, 0.502], ["Ti", 0.2679, 0.4282, 0.6452], ["N", 0.7442, 0.6833, 0.9018], ["Ti", 0.2238, 0.0763, 0.2745], ["O", 0.933, 0.2019, 0.4188], ["O", 0.7738, 0.2102, 0.7337], ["O", 0.4295, 0.764, 0.5065], ["O", 0.4532, 0.1918, 0.4376], ["Ti", 0.7006, 0.0449, 0.8391], ["Ti", 0.3874, 0.86, 0.9179], ["O", 0.3472, 0.1701, 0.8618], ["O", 0.6297, 0.002, 0.7018], ["Ga", 0.8885, 0.004, 0.0144], ["O", 0.5203, 0.7838, 0.9002], ["O", 0.8281, 0.8849, 0.0962], ["Ga", 0.137, 0.1633, 0.6065], ["Ga", 0.7388, 0.6146, 0.0525], ["O", 0.8034, 0.0175, 0.3633], ["O", 0.4597, 0.5875, 0.3255], ["Ga", 0.589, 0.2551, 0.0252], ["O", 0.6605, 0.1788, 0.9137], ["N", 0.3896, 0.79, 0.242], ["Ga", 0.8677, 0.2451, 0.5816], ["Ga", 0.2634, 0.6989, 0.1623], ["O", 0.6785, 0.4211, 0.7364], ["O", 0.0759, 0.4899, 0.9809], ["O", 0.8614, 0.0363, 0.8548], ["Ga", 0.5419, 0.7141, 0.2656], ["O", 0.0308, 0.9395, 0.0413], ["Ga", 0.6704, 0.85, 0.0754], ["O", 0.3679, 0.4055, 0.7685], ["Ga", 0.1691, 0.7423, 0.9106], ["O", 0.8734, 0.3982, 0.5725], ["O", 0.9425, 0.3198, 0.8904], ["N", 0.3126, 0.7212, 0.0031], ["N", 0.5535, 0.9763, 0.4821], ["Ti", 0.5156, 0.8611, 0.6185], ["Ga", 0.6146, 0.6963, 0.8083], ["O", 0.0871, 0.1229, 0.8705], ["Ga", 0.1918, 0.5241, 0.3712], ["O", 0.606, 0.3262, 0.1613], ["O", 0.0177, 0.8812, 0.3953], ["O", 0.5508, 0.5588, 0.5437], ["Ga", 0.36, 0.1936, 0.7043], ["Ga", 0.4, 0.4823, 0.2202], ["Ga", 0.3327, 0.2983, 0.4342], ["O", 0.9195, 0.5405, 0.7909], ["Ga", 0.2496, 0.9249, 0.7225], ["N", 0.2662, 0.269, 0.5939], ["Ga", 0.6669, 0.9219, 0.3644], ["Ga", 0.3176, 0.802, 0.3918], ["O", 0.158, 0.6443, 0.7882], ["O", 0.4531, 0.1922, 0.0844], ["O", 0.0426, 0.6014, 0.5882], ["O", 0.2572, 0.0674, 0.6646], ["N", 0.9294, 0.6464, 0.3751], ["O", 0.7974, 0.5992, 0.5707], ["O", 0.9143, 0.1493, 0.0468], ["N", 0.3969, 0.0657, 0.2536], ["O", 0.2263, 0.2011, 0.3484], ["N", 0.8021, 0.4664, 0.0672], ["O", 0.3105, 0.591, 0.627], ["O", 0.5444, 0.3469, 0.9046], ["O", 0.1307, 0.4193, 0.7129], ["Ti", 0.4301, 0.4454, 0.908], ["Ga", 0.4143, 0.0367, 0.4189], ["N", 0.0113, 0.7277, 0.9577], ["Ti", 0.1767, 0.6779, 0.6165], ["Ti", 0.6412, 0.2818, 0.773], ["Ti", 0.9755, 0.7907, 0.095], ["O", 0.6302, 0.1491, 0.286], ["O", 0.1093, 0.7579, 0.1893], ["Ti", 0.7335, 0.4161, 0.2044], ["Ti", 0.4157, 0.5887, 0.4915], ["O", 0.7044, 0.5375, 0.2844], ["O", 0.5248, 0.2042, 0.6785], ["O", 0.4509, 0.509, 0.0685], ["O", 0.4238, 0.955, 0.0261], ["O", 0.4094, 0.3401, 0.2785], ["O", 0.5028, 0.5782, 0.8646], ["O", 0.062, 0.0539, 0.5195], ["O", 0.4078, 0.8869, 0.7351], ["O", 0.853, 0.6899, 0.1499], ["Ga", 0.6679, 0.6746, 0.5303], ["Ga", 0.8094, 0.4892, 0.6811], ["O", 0.0525, 0.0734, 0.255], ["N", 0.6193, 0.7592, 0.659], ["Ti", 0.4941, 0.2071, 0.2579], ["N", 0.6046, 0.7003, 0.1087], ["Ga", 0.7926, 0.6718, 0.3034], ["O", 0.2867, 0.362, 0.0051], ["Ga", 0.6051, 0.1045, 0.5761], ["Ga", 0.471, 0.6595, 0.0086], ["Ga", 0.154, 0.0125, 0.9635], ["Ga", 0.8942, 0.6701, 0.8661], ["N", 0.2433, 0.5367, 0.2059], ["N", 0.0511, 0.4427, 0.4028], ["O", 0.726, 0.1915, 0.5133], ["O", 0.8234, 0.3152, 0.2807], ["O", 0.6042, 0.9181, 0.2096], ["Ga", 0.7706, 0.1761, 0.3579], ["Ti", 0.3169, 0.2101, 0.005], ["O", 0.6639, 0.9533, 0.9534], ["Ga", 0.052, 0.1744, 0.1242], ["Ga", 0.94, 0.3962, 0.0289], ["Ti", 0.9472, 0.5334, 0.4838]]}, "run_times": ["r²SCAN and HSE06 on the channel in our DFT code, 2 runs (3 to 12 atoms): 8 to 30 s each on 16 vCPUs (AMD EPYC, Intel Xeon).", "melt, quench and vibrations of the glass with PET-MAD, 6 runs (122 atoms): 1,941 to 3,144 s each on 4 vCPUs (AMD EPYC).", "r²SCAN relaxation of the glass in our DFT code, 6 runs (122 atoms): 311 to 630 s each on 16 vCPUs (AMD EPYC, Intel Xeon).", "levels of the glass in our DFT code, once with HSE06 and twice with dielectric-dependent PBE0, 6 runs (122 atoms): 480 to 1,030 s each on 16 vCPUs (AMD EPYC, Intel Xeon).", "melt and quench of the film with PET-MAD, 16 runs (143 atoms): 1,013 to 3,450 s each on 4 vCPUs (AMD EPYC, Intel Xeon).", "relaxation of the sheet on the film with PET-MAD and D3, 16 runs (179 atoms): 455 to 919 s each on 4 vCPUs (AMD EPYC).", "r²SCAN+rVV10 relaxation of the stack in our DFT code, 16 runs (179 atoms): 74 to 144 s each on 16 vCPUs (AMD EPYC, Intel Xeon)."]}